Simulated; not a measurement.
{"formula": "CaYPt", "space_group": "C2/m", "property": "relaxed structure and formation energy", "method": {"name": "r²SCAN", "program": "our DFT code", "known_error": "On alloys and other crystals with few anions or none in our tests, it missed measured formation enthalpies by 0.05 eV per atom and volumes by 1.5% on average. Its competing phases and elements may have used any of our builds. Put on one zero, their energies agreed within 0.13 meV per atom in nine of ten, but about one magnetic run in fifty ended in another state."}, "notes": ["A learned potential took the relaxation's first steps, and DFT finished it. No distortion of lower symmetry was looked for, except any that an order of spins or orbitals brings, so the crystal may be unstable against one.", "The values with spin–orbit coupling rest on a further run, with no atom moved. All the others leave it out. In our tests on six compounds, our DFT code and VASP differed by 0.01 eV per atom on average in the coupling's effect on the formation energy.", "The hull is built from a list of measured and predicted phases of these elements, in the same method. Most of those were relaxed by a learned potential and then loosely by DFT, which in a few left the potential's cell as it was.", "In our tests the cohesive energies of 22 transition metals missed by 0.4 eV per atom on average, and a compound carries its elements' errors in proportion.", "The states at the Fermi level are averaged over about 0.1 eV.", "The formation energy is relative to fcc Ca, hcp Y (ferromagnetic in r²SCAN, unlike the real metal; the moments lower that metal by about 40 meV per Y atom) and fcc Pt."], "caution": "Some of these results are doubtful; see the notes after them.", "values": {"formation_energy_eV_per_atom": -0.862, "energy_above_hull_meV_per_atom": 62, "cohesive_energy_eV_per_atom": 4.82, "band_gap_eV": 0.0, "states_at_fermi_level_per_eV_per_atom": 0.9, "unenhanced_sommerfeld_coefficient_mJ_per_K2_per_mol_of_atoms": 2.12, "density_g_per_cm3": 6.14, "volume_Å3_per_atom": 29.22, "magnetic_order": "none", "formation_energy_with_spin_orbit_eV_per_atom": -0.842, "band_gap_with_spin_orbit_eV": 0.0, "states_at_fermi_level_with_spin_orbit_per_eV_per_atom": 0.84, "dimensions_of_bonding": 3, "is_polar": false, "nearest_neighbours_Å": {"Y–Pt": 2.85, "Ca–Pt": 2.92}, "neighbours": {"Ca": "3 Pt (1 at 2.92, 1 at 2.98 and 1 at 3.27 Å), 1 Ca at 3.50 Å and 2 Y at 3.70 Å", "Y": "4 Pt (2 at 2.85 and 2 at 2.88 Å), 3 Y (1 at 3.46 and 2 at 3.69 Å) and 2 Ca at 3.70 Å", "Pt": "4 Y (2 at 2.85 and 2 at 2.88 Å), 3 Ca (1 at 2.92, 1 at 2.98 and 1 at 3.27 Å) and 1 Pt at 2.97 Å"}, "lowest_mixture_of_other_formulas": [{"formula": "Y5Pt3", "space_group": "P4/ncc", "share_of_atoms": 0.533, "formation_energy_eV_per_atom": -1.088, "structure_is_from": "Alexandria"}, {"formula": "Ca5Pt2", "space_group": "C2/c", "share_of_atoms": 0.467, "formation_energy_eV_per_atom": -0.738, "structure_is_from": "the Materials Project"}], "energy_above_that_mixture_meV_per_atom": 62}, "structure": {"cell": {"a": 7.238, "b": 8.408, "c": 5.867, "beta": 100.89}, "sites": [["Ca", "4i", 0.2261, 0, 0.4343], ["Y", "4g", 0, 0.294, 0], ["Pt", "4i", 0.1819, 0, 0.9187]], "relaxed_in": "r²SCAN", "before_relaxation": {"source": "a calculated one from the Alexandria database", "space_group": "C2/m", "cell": {"a": 7.267, "b": 8.465, "c": 5.872, "beta": 101.48}, "sites": [["Ca", "4i", 0.2281, 0, 0.4326], ["Y", "4g", 0, 0.2945, 0], ["Pt", "4i", 0.1808, 0, 0.9151]]}}, "notes_on_the_results": {"notes": ["Another structure of this formula, one from OQMD in space group Pnma, lies 52 meV per atom below the crystal. That structure has a formation energy of −0.914 eV per atom and 26.0 Å³ per atom, and is listed with 12 atoms in its primitive cell. On its own mesh of k-points, that structure's gap is zero in r²SCAN.", "No lower state came from starting with parallel or opposed spins."]}, "run_times": {"relaxation_and_ground_state": ["The learned potential PET-MAD, first guess at the structure, which DFT may not use (6 atoms): 9 s on 4 vCPUs (AMD EPYC).", "Our DFT code, r²SCAN single point, 10 runs (6 atoms): from 12 s (180 k-points, light settings) to 37 s (180 k-points, spin-polarised, light settings) on 4 vCPUs (Intel Xeon), summing to 3.4 min.", "Our DFT code, r²SCAN single point, 8 runs (spin-polarised, light settings): from 8 s (12 atoms, 90 k-points) to 25 s (12 atoms, 100 k-points) on 16 vCPUs (Intel Xeon), summing to 2.2 min.", "Our DFT code, r²SCAN relaxation (6 atoms, 240 k-points, 5 steps): 12 s on 16 vCPUs (Intel Xeon).", "Our DFT code, r²SCAN single point with band energies (6 atoms, 240 k-points, bands at 347 k-points): 16 s on 16 vCPUs (Intel Xeon).", "Our DFT code, r²SCAN single point with density of states (6 atoms, 135 k-points, 1,080-point k-mesh for the density of states): 13 s on 16 vCPUs (Intel Xeon).", "Our DFT code, r²SCAN+SOC single point with density of states (6 atoms, 135 k-points, 1,080-point k-mesh for the density of states): 32 s on 16 vCPUs (Intel Xeon).", "Together these used 68 vCPU-minutes."]}}